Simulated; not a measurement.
{"formula": "CuScSnSe2S", "space_group": "Cmcm", "property": "band gap", "method": {"name": "HSE06, without phonons or spin–orbit coupling, but for the values that name the coupling", "program": "dft", "known_error": "In our tests on 80 compounds of Cu or Ag, HSE06 missed the measured gap by 0.35 eV on average, and was usually too narrow."}, "notes": ["The change that spin–orbit coupling makes to the gap is from HSE06 made self-consistent with it.", "Coordinates of k are in the reciprocal axes of the conventional cell."], "values": {"band_gap_eV": 1.63, "gap_type": "indirect", "valence_top_at": "Γ", "conduction_bottom_at": "zone-boundary point k = (0.5, 0.5, 0)", "least_direct_gap_eV": 2.1, "least_direct_gap_at": "Γ", "band_gap_with_spin_orbit_eV": 1.58, "least_direct_gap_with_spin_orbit_eV": 2.08}, "structure": {"cell": {"a": 3.887, "b": 13.186, "c": 9.775}, "sites": [["Cu", "4c", 0, 0.4755, 0.25], ["Sc", "4a", 0, 0, 0], ["Sn", "4c", 0, 0.7403, 0.25], ["Se", "8f", 0, 0.3604, 0.0574], ["S", "4c", 0, 0.0724, 0.25]], "relaxed_in": "r²SCAN", "starting_structure": "a calculated one from the Open Quantum Materials Database"}, "ground_state": {"method": "r²SCAN", "program": "dft", "energy_above_hull_meV_per_atom": 61, "band_gap_eV": 1.09, "band_gap_with_spin_orbit_eV": 1.04, "magnetic_order": "none"}, "run_times": {"this_property": ["HSE06 single point with band energies, 2 runs (12 atoms): 20 s (20 k-points, bands at 1 k-point) and 45 s (81 k-points, bands at 7 k-points) on 16 vCPUs (AMD EPYC).", "HSE06+SOC single point with band energies (12 atoms, 20 k-points, bands at 1 k-point): 82 s on 32 vCPUs (AMD EPYC).", "Together these used 61 vCPU-minutes."]}}